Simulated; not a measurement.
{"formula": "FrAuSiS3", "space_group": "C2/m", "property": "electric field gradients and quadrupole couplings", "method": {"name": "r²SCAN+rVV10", "program": "dft", "known_error": "These runs use's own PAW data, which differ from the ground state's."}, "notes": ["The gradients are for atoms at rest. Vzz is the tensor's principal value of largest size. A coupling is the size of eQVzz/h, for the isotope's tabulated quadrupole moment Q (Stone, IAEA, INDC(NDS)-0833, 2021). A site's number counts its element's sites in the structure's order.", "Spin–orbit coupling is left out, which can move the gradients at and beside Au. In our tests it moved some heavy elements' by next to nothing, and Bi's in Bi₂Se₃ by over half.", "We haven't compared a gradient at Fr with measurement, so the known error doesn't cover it.", "The remaining notes are on the crystal's structure and ground state.", "Nearly all the compounds of Fr from which the hull is built are copies of like elements' compounds, so a missing competing phase is likelier than usual.", "The gap in r²SCAN+rVV10 is typically 20 to 30% too narrow, by our tests."], "caution": "Some of these results are doubtful; see the notes after them.", "values": {"sites": {"Fr": {"Vzz_1e21_V_per_m2": 19.7, "asymmetry": 0.19}, "Au": {"Vzz_1e21_V_per_m2": -58.1, "asymmetry": 0.02, "Vzz_axis": "towards a neighbouring S", "isotope": "197Au", "quadrupole_coupling_size_MHz": 768, "highest_NQR_line_MHz": 384}, "Si": {"Vzz_1e21_V_per_m2": -3.06, "asymmetry": 0.85}, "S1": {"Vzz_1e21_V_per_m2": -13.1, "asymmetry": 0.38, "isotope": "33S", "quadrupole_coupling_size_MHz": 21.9, "highest_NQR_line_MHz": 11.2}, "S2": {"Vzz_1e21_V_per_m2": -12.4, "asymmetry": 0.59, "isotope": "33S", "quadrupole_coupling_size_MHz": 20.8, "highest_NQR_line_MHz": 11.0}}}, "structure": {"cell": {"a": 13.048, "b": 7.252, "c": 7.955, "beta": 114.25}, "sites": [["Fr", "4i", 0.1639, 0, 0.7633], ["Au", "4g", 0, 0.2617, 0], ["Si", "4i", 0.439, 0, 0.6139], ["S", "4i", 0.3816, 0, 0.3156], ["S", "8j", 0.113, 0.2505, 0.3109]], "relaxed_in": "r²SCAN+rVV10", "starting_structure": "a guess, made by putting other elements into another crystal's structure, with its cell estimated from like compounds, by learned potentials and a fit to DFT's volumes"}, "ground_state": {"method": "r²SCAN+rVV10", "program": "dft", "energy_above_hull_meV_per_atom": 0, "magnetic_order": "none"}, "notes_on_the_results": {"notes": ["By Löwdin's projections in the DFT code, Au's d orbitals hold 9.69 electrons, and dxy + dx²−y² − (dxz + dyz)/2 − dz² is +0.25, with z along the axis of Vzz. These counts move charge from anions to cations, so they compare only between sites with like neighbours, and to about 0.03 electron. A positive imbalance makes Vzz more positive, but uneven p orbitals, which aren't counted, often outweigh it.", "The gradient at Au is less sure than the known error says. Those of linear gold(I) were 11 to 38% too small, and those of square-planar gold(III) up to 1.9 mm/s off, most of all where the measured one is near zero.", "Where the asymmetry is near 1, Vzz's sign and axis say little."]}, "run_times": {"this_property": ["r²SCAN+rVV10 single point with electric field gradients (12 atoms, 120 k-points): 39 s on 4 vCPUs (Intel Xeon).", "r²SCAN+rVV10 single point (12 atoms, 120 k-points): 10 s on 16 vCPUs (AMD EPYC).", "Together these used 5.3 vCPU-minutes."]}}